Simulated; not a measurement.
{"formula": "K2TlPuBr6", "space_group": "P2_1/c", "property": "orbital make-up of the electronic states", "method": {"name": "r²SCAN+U (U = 1 eV on Pu), with Löwdin's projections of the states", "program": "dft", "known_error": "We haven't tested it with a U on an f shell, and without a U another choice of orbitals often changes a share by 10 to 60% of itself, and typically moves a centre by 0.1 eV, or by 0.3 for an early metal's d and 0.7 for a metal's p."}, "notes": ["The DFT code projects the states on free atoms' orbitals, made orthogonal by Löwdin's method, and our own script averages over energy, so counts and shares are approximate.", "A shell's centre is the mean energy of the middle 80% of its filled states, over all its element's atoms, and its marks are the means around their 10% and 90% points. Its count includes its share of the bonds, so a formally empty shell has one too.", "Energies are from the valence-band top, and states are counted down to −12 eV, or −17 for K 3p, Tl 6s, Tl 6p, Pu 6d and Br 4p. A shell may have gaps between its marks, so its centre is a mean and needn't be a level. Weight in a distant band can pull a mark far out, and the centre too.", "The U lowers the filled states of the shell that it acts on and raises the empty ones, so these figures depend on its size.", "In reality the 5f states of Pu are much changed by spin–orbit coupling and by correlation, which are left out, so their figures are only a rough guide.", "The shares of the highest filled and the lowest empty state are means over any states that are degenerate with them. Those within 0.3 eV can differ, since a flatter band nearby can outweigh that state.", "The rest of the states lies in shells that aren't named, such as most elements' outer s, or in no orbital, as between the atoms. Most metals' empty p shells aren't projected on, so their neighbours' counts and shares take in part of that weight.", "The d shell of Pu is wide enough to take in part of the neighbours' states, so its weight in the filled states can be too high.", "These states are calculated without spin–orbit coupling, which would split Br 4p and Tl 6p.", "The remaining notes are on the crystal's structure and ground state.", "With spin–orbit coupling a gap in r²SCAN+U is usually too narrow, so it needn't be nearer the real one than the gap without.", "r²SCAN+U can choose the wrong magnetic order, or give one to a crystal that really has none."], "caution": "The crystal's structure or ground state is in some doubt; see the notes after the results.", "structure": {"cell": {"a": 7.783, "b": 8.529, "c": 13.324, "beta": 122.42}, "sites": [["K", "4e", 0.2033, 0.0898, 0.7408], ["Tl", "2a", 0, 0, 0], ["Pu", "2d", 0.5, 0, 0.5], ["Br", "4e", 0.1369, 0.1722, 0.4401], ["Br", "4e", 0.2607, 0.7155, 0.4192], ["Br", "4e", 0.4119, 0.064, 0.2648]], "relaxed_in": "r²SCAN+U (U = 1 eV on Pu)", "starting_structure": "a calculated one from the Alexandria database"}, "values": {"filled_shells": {"K 3p": {"electrons_per_atom": 6.0, "centre_eV": -12.92, "lower_mark_eV": -13.0, "upper_mark_eV": -12.9}, "Tl 6s": {"electrons_per_atom": 1.9, "centre_eV": -3.81, "lower_mark_eV": -4.8, "upper_mark_eV": -0.7}, "Tl 6p": {"electrons_per_atom": 0.8, "centre_eV": null, "lower_mark_eV": null, "upper_mark_eV": -1.6}, "Pu 6d": {"electrons_per_atom": 1.9, "centre_eV": null, "lower_mark_eV": null, "upper_mark_eV": -1.9}, "Pu 5f": {"electrons_per_atom": 5.3, "centre_eV": -0.58, "lower_mark_eV": -1.9, "upper_mark_eV": 0.0}, "Br 4p": {"electrons_per_atom": 5.5, "centre_eV": -1.97, "lower_mark_eV": -2.8, "upper_mark_eV": -1.2}}, "shares_within_0.3_eV_of_the_valence_band_top_percent": {"Pu 5f": 85, "Br 4p": 13, "Tl 6s": 1, "the rest": 1}, "shares_within_0.3_eV_of_the_conduction_band_bottom_percent": {"Pu 5f": 92, "Br 4p": 6, "Tl 6p": 1, "the rest": 1}, "shares_of_the_highest_filled_state_percent": {"Pu 5f": 54, "Br 4p": 35, "Tl 6s": 9, "the rest": 1}, "shares_of_the_lowest_empty_state_percent": {"Pu 5f": 93, "Br 4p": 4, "Tl 6p": 2, "the rest": 2}, "other_spins_edge_below_the_valence_band_top_eV": 0.63, "other_spins_edge_above_the_conduction_band_bottom_eV": 1.67, "top_and_bottom_have_opposite_spins": false}, "ground_state": {"method": "r²SCAN+U", "program": "dft", "energy_above_hull_meV_per_atom": 22, "magnetic_order": "ferromagnetic", "kind_of_order_is_decided_in_this_method": false}, "notes_on_the_results": {"notes": ["Part of Tl 6p lies far down, among the s bands, which pull its lower mark down to −14.1 eV, and can pull its centre too, which comes out at −4.19 eV, so neither is given as a value.", "Part of Pu 6d lies far down, among the s bands, which pull its lower mark down to −14.2 eV, and can pull its centre too, which comes out at −4.55 eV, so neither is given as a value.", "The highest energy at which K 3p holds most of the states is −12.80 eV, and the next band begins 2.45 eV above that.", "The remaining notes are on the crystal's structure and ground state.", "The ground state's moments on plutonium are the spins alone, without the orbital moments that spin–orbit coupling brings. The real moments on plutonium, and their order, may be quite different, or they may vanish.", "The magnetic order is undecided, since the lowest states are too close to rank with confidence. The spins lie 7.8 Å or more apart and hardly couple, so they would be paramagnetic at all but the lowest temperatures.", "The electrons with a U may settle in several states, and this is the lowest that a search found in this cell."]}, "run_times": {"this_property": ["r²SCAN+U single point with density of states (20 atoms, 36 k-points, 245-point k-mesh for the density of states, spin-polarised): 88 s on 16 vCPUs (AMD EPYC)."]}}